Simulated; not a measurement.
{"formula": "SrBi2ZrO6", "space_group": "R3", "property": "Seebeck coefficient against doping and temperature", "of": {"carriers": "holes"}, "method": {"name": "Boltzmann equation at a constant relaxation time, on r²SCAN's bands with spin–orbit coupling", "program": "The DFT code and BoltzTraP2 26.3.1", "known_error": "In our only tests with gaps over 1 eV in r²SCAN, on three oxides and TiCoSb, whose gaps reach 2.2 eV, it fell short of all 14 measured coefficients, typically by a third."}, "notes": ["BoltzTraP2 interpolated the bands from 188 k-points that symmetry leaves distinct, and misses further points near the edges by about 1 meV.", "Each mass is that of one parabolic band with as many holes and the same conductivity or Seebeck coefficient.", "The values without an axis are for grains of all orientations side by side.", "While one sign of carrier conducts, the coefficient depends on how the relaxation time changes with energy, and not on its length. The second set of values has scattering in proportion to the density of states, which in doped crystals missed measurements by more, nearly always falling short, and sometimes had the wrong sign.", "Doping only moves the Fermi level in the static crystal's bands, which is crude at 10²¹ per cm³. Phonon drag and polarons are left out, and whether the crystal can be so doped or so heated isn't calculated.", "The remaining notes are on the crystal's structure and ground state.", "With spin–orbit coupling a gap in r²SCAN is usually too narrow, so it needn't be nearer the real one than the gap without."], "caution": "Some of these results are doubtful; see the notes after them.", "structure": {"cell": {"a": 6.033, "c": 15.103}, "sites": [["Bi", "3a", 0, 0, 0], ["Bi", "3a", 0, 0, 0.4985], ["Sr", "3a", 0, 0, 0.7202], ["Zr", "3a", 0, 0, 0.2084], ["O", "9b", 0.0729, 0.4113, 0.7704], ["O", "9b", 0.0745, 0.7333, 0.264]], "relaxed_in": "r²SCAN", "starting_structure": "a guess, made by putting other elements into a known structure and scaling its cell"}, "values": {"net_doping_per_cm3": [1e+18, 1e+19, 1e+20, 1e+21], "seebeck_coefficient_microvolt_per_K": {"300 K": [768, 569, 371, 171], "600 K": [796, 597, 398, 195], "900 K": [813, 614, 416, 213]}, "seebeck_coefficient_with_scattering_by_density_of_states_microvolt_per_K": {"300 K": [725, 527, 329, 137], "600 K": [783, 585, 386, 186], "900 K": [837, 639, 441, 246]}, "seebeck_coefficient_by_axis_microvolt_per_K": {"a": {"300 K": [767, 569, 371, 171], "600 K": [795, 597, 398, 194], "900 K": [809, 611, 412, 209]}, "c": {"300 K": [770, 571, 373, 173], "600 K": [799, 601, 402, 199], "900 K": [832, 633, 435, 236]}}, "conductivity_over_relaxation_time_1e18_per_ohm_m_s": {"300 K": [0.004, 0.04, 0.39, 3.5], "600 K": [0.0022, 0.022, 0.21, 1.9], "900 K": [0.0015, 0.015, 0.14, 1.3]}, "conductivity_over_relaxation_time_by_axis_1e18_per_ohm_m_s": {"a": {"300 K": [0.005, 0.05, 0.5, 4.4], "600 K": [0.0027, 0.027, 0.27, 2.5], "900 K": [0.0018, 0.018, 0.18, 1.7]}, "c": {"300 K": [0.0018, 0.018, 0.18, 1.6], "600 K": [0.001, 0.01, 0.1, 0.91], "900 K": [0.00072, 0.0072, 0.071, 0.66]}}, "fermi_level_below_the_valence_band_top_eV": {"300 K": [-0.18, -0.12, -0.06, 0.0], "600 K": [-0.41, -0.3, -0.18, -0.05], "900 K": [-0.65, -0.48, -0.3, -0.11]}, "conductivity_mass_in_electron_masses": {"300 K": [7.1, 7.1, 7.2, 8.0], "600 K": [13, 13, 13, 15], "900 K": [19, 19, 20, 21]}, "seebeck_mass_in_electron_masses": {"300 K": [8.4, 8.4, 8.3, 7.4], "600 K": [5.2, 5.2, 5.1, 4.6], "900 K": [4.0, 3.9, 3.9, 3.6]}, "highest_power_factor_over_relaxation_time_1e10_W_per_m_K2_s": {"300 K": 10, "600 K": 7.4, "900 K": 6.0}, "doping_at_that_power_factor_per_cm3": {"300 K": 8e+20, "600 K": 9e+20, "900 K": 1e+21}, "seebeck_coefficient_at_that_power_factor_microvolt_per_K": {"300 K": 195, "600 K": 202, "900 K": 213}, "gap_of_these_bands_eV": 2.87}, "ground_state": {"method": "r²SCAN", "program": "dft", "energy_above_hull_meV_per_atom": 92, "magnetic_order": "none"}, "notes_on_the_results": {"notes": ["The holes are so heavy that they may hop rather than move in bands, which the calculation assumes.", "The bands have a gap of 2.87 eV, against a gap of 3.54 eV without spin–orbit coupling.", "Within 0.3 eV of their top, the valence bands have maxima at a point near k = (0.62, −0.42, 0.54) (2 valleys, in one spin–orbit branch), at a point near k = (0.63, −0.39, 0.6) (2 valleys, in one spin–orbit branch, 0.02 eV lower), at Γ (one valley, in one spin–orbit branch, 0.08 eV lower) and at the zone-boundary point k = (0, 0, 1.5) (one valley, in one spin–orbit branch, 0.12 eV lower). Here k is in the reciprocal axes of the conventional cell. Valleys with a barrier of under 15 meV between them count as one. Where the coupling parts the spins, a valley that is named for a point may lie beside it.", "The highest power factor is sought among the dopings of 10¹⁷ to 10²¹ per cm³ that give the coefficient the carriers' own sign, and leave the Fermi level within 0.5 eV of the gap. At 900 K it is still rising at one of those limits.", "The remaining notes are on the crystal's structure and ground state.", "The crystal's relaxation moved far from the starting structure.", "Without spin–orbit coupling, a wide gap in r²SCAN of an oxide of Bi is typically within about 10% of the measured edge of absorption."]}, "run_times": {"this_property": ["r²SCAN+SOC single point with band energies, 3 runs (10 atoms, 4×4×4 k-mesh): from 7 s (bands at 21 k-points) to 42 s (bands at 163 k-points) on 16 vCPUs, summing to 60 s.", "BoltzTraP2, band interpolation and Boltzmann transport (10 atoms, 12 bands, 188 irreducible k-points): 7 s on 4 vCPUs (Intel Xeon).", "BoltzTraP2, band interpolation and search for valleys (10 atoms, 12 bands, 188 irreducible k-points): 3 s on 4 vCPUs (Intel Xeon).", "Together these used 17 vCPU-minutes."]}}